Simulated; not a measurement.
{"material": "amorphous SiO₂/largely crystalline HfO₂ with an oxide layer of 50% Ca and 50% V", "family": "dipole layers between amorphous silica and largely crystalline hafnia", "design": {"dopant": "V", "codopant": "Ca", "share": 50}, "added_cations_1e14_per_cm2": {"Ca": 3.63, "V": 3.63}, "method": "Learned potentials made this structure. NEP89 quenched the two films, and PET-MAD relaxed them, and then, with every mass set to 25 u, melted the middle of the stack at 5000 K, held it at 3200 K for 4.5 ps, cooled it to 1400 K in 9 ps and then to 100 K, and relaxed it. r²SCAN at 500 eV (PAW, Γ point, dipole correction) then relaxed it for up to 12 steps, towards 0.12 eV/Å. Atoms tagged 0 stayed where the potentials put them, and those tagged 2 moved as one body. The undoped stacks' and crystalline oxides' values were calculated beforehand in the DFT code, with the same PAW files. A threshold shift is the vacuum step of a blank, which is the same stack with a layer of HfO₂, less this stack's.", "check_against_measurements": "This method missed its check: for six elements, differences between mean shifts were 0.32 V off, where 0.25 was allowed and predicting no change gives 0.44. That supports a large change's direction, and not its size. The other quantities are unchecked. No measured shift was compared for Ca. No measured shift was compared for V.", "limits": "There is no silicon channel, gate metal or fixed charge, and the layer was put at the interface by hand. The potentials have no explicit long-range electrostatics. PET-MAD's energies favour large dipoles more than r²SCAN's do, so it probably exaggerates differences between layers. The slab's free faces can set its gap. The melt's height is fixed by an assumed volume for each oxide, which the added thickness mostly repeats.", "note": "This is one small glass. Its step scatters from glass to glass by 0.6 to 1.2 V, depending on the layer, so only the mean of many is a prediction. A state's shares are as the DFT code divides it among the atoms, and another division would give other shares.", "zero_of_the_shifts": "The blank only adds HfO₂ to HfO₂, which should shift nothing, yet its vacuum step lies 0.26 ± 0.05 V from that of the stack with no layer, for an unknown cause. So the zero of these shifts is unsure by about that much, and those from the blank were mostly more negative than the measured ones.", "threshold_shift_of_all_cells_V": {"mean": -0.454, "standard_error": 0.074, "cells": 126, "mean_from_the_stack_with_no_layer": -0.197}, "r2SCAN": {"vacuum_step_hafnia_less_silica_eV": -0.371, "slab_gap_eV": 2.054, "highest_filled_state_shares": {"O": 0.95, "Si": 0.0, "Hf": 0.05, "Ca": 0.0, "V": 0.0}, "lowest_empty_state_shares": {"O": 0.27, "Si": 0.0, "Hf": 0.02, "Ca": 0.0, "V": 0.7}, "threshold_shift_V": -0.8, "largest_force_left_eV_per_angstrom": 0.318, "dopants": {"Ca": {"effective_coordination_number": 3.87, "oxygen_bond_angstrom": 2.272, "share_of_its_oxygens_on_Si": 0.43, "share_of_its_oxygens_on_Hf": 0.43}, "V": {"effective_coordination_number": 3.84, "oxygen_bond_angstrom": 1.706, "share_of_its_oxygens_on_Si": 0.14, "share_of_its_oxygens_on_Hf": 0.5}}, "Si_O_Si_bridges": 44, "oxygens_on_one_Si": 8, "O_O_bonds": 0}, "structure_from_the_learned_potentials": {"cell_angstrom": [10.5, 10.5, 29.0], "elements": "O O O O O Si Si O O O O O O O Si O O Si O O O Si Si Si Si O O Si O O O Si O Si O O O O O O O Si O O O Si O Si O O Si Si O O Si O Si O O Si Si O O O Si O Si O O Si O Si Hf Hf Hf Hf Hf O O O O Hf O O Hf O Hf Hf Hf O O O O Hf O Hf O O O O O O O O O O O O O O O Hf Hf O Hf O Hf O O O Hf O Hf O O O O Hf O Hf O Hf Hf Hf O O O O O O O O O Hf O Ca O O V O O V Ca O O O O O Ca V O O V Ca O O", "tags": "1110111100111110000111101000101100000110110110000100000100101100011000012121212121222121221112221112222122112112122122121111221111112122122122111111111111111111111111", "positions_angstrom": [[5.075, 9.137, 11.59], [2.938, 8.62, 12.925], [1.972, 4.47, 9.963], [6.349, 4.383, 5.638], [6.84, 8.971, 9.139], [2.268, 7.124, 13.224], [3.108, 4.812, 11.07], [2.897, 6.491, 14.573], [3.03, 7.819, 5.99], [0.044, 4.913, 8.368], [0.166, 0.351, 9.627], [6.848, 4.303, 10.679], [7.811, 0.156, 10.879], [5.723, 6.501, 11.731], [3.526, 9.584, 11.788], [4.617, 9.996, 6.158], [5.6, 1.878, 5.644], [1.66, 4.864, 8.425], [2.139, 3.711, 7.392], [0.706, 7.291, 13.174], [7.564, 8.234, 11.694], [8.215, 3.616, 11.168], [2.552, 9.777, 8.881], [7.954, 4.515, 5.902], [6.029, 7.983, 12.302], [3.749, 8.804, 8.339], [10.024, 2.492, 7.324], [2.183, 3.877, 5.771], [4.681, 2.203, 10.199], [4.959, 3.397, 7.717], [8.75, 8.285, 15.159], [5.909, 5.591, 10.409], [3.728, 3.622, 5.342], [8.817, 10.15, 6.038], [9.662, 0.844, 5.306], [1.021, 2.878, 5.176], [1.15, 9.013, 8.337], [7.623, 10.461, 13.562], [4.411, 5.042, 10.162], [2.187, 6.271, 7.829], [6.452, 6.411, 9.145], [4.225, 2.092, 11.743], [5.723, 0.973, 8.117], [9.322, 8.61, 9.858], [2.582, 9.498, 10.481], [6.803, 7.678, 8.189], [1.872, 5.429, 5.363], [10.202, 9.527, 8.821], [5.679, 7.827, 7.02], [9.509, 5.664, 14.742], [5.149, 3.364, 6.09], [10.038, 2.383, 5.696], [9.385, 9.998, 7.539], [8.171, 4.303, 7.518], [5.798, 0.552, 6.535], [3.12, 0.889, 8.576], [9.48, 3.697, 8.266], [8.848, 3.365, 5.156], [9.917, 0.417, 12.493], [4.233, 8.568, 6.825], [7.864, 9.152, 10.364], [9.142, 3.288, 9.84], [7.244, 10.468, 6.155], [8.555, 5.945, 5.386], [9.135, 7.288, 6.105], [3.245, 3.412, 11.976], [4.509, 1.915, 8.614], [8.223, 7.359, 7.464], [0.26, 7.228, 6.282], [1.817, 6.752, 6.318], [8.934, 8.699, 5.303], [8.342, 0.73, 12.334], [0.954, 1.423, 23.408], [4.56, 5.015, 19.512], [3.549, 3.174, 22.323], [10.066, 8.412, 19.647], [8.797, 6.673, 22.3], [3.779, 3.245, 20.21], [2.432, 4.922, 22.027], [3.754, 6.772, 20.2], [7.677, 4.924, 22.015], [7.644, 0.114, 18.494], [4.92, 3.178, 23.796], [7.362, 10.168, 23.833], [6.214, 1.422, 23.419], [9.083, 10.286, 20.162], [3.55, 6.675, 22.32], [6.857, 9.395, 15.183], [8.795, 10.173, 22.299], [2.106, 3.171, 23.844], [8.995, 3.066, 20.185], [8.832, 6.716, 20.005], [9.399, 2.993, 14.996], [6.214, 4.923, 23.416], [10.164, 3.173, 23.775], [0.958, 4.921, 23.41], [3.334, 0.736, 12.044], [1.053, 9.89, 19.238], [1.304, 4.134, 16.307], [4.959, 1.43, 21.838], [4.959, 8.424, 21.836], [7.363, 6.673, 23.831], [2.105, 6.674, 23.837], [1.08, 1.029, 16.096], [7.678, 8.423, 22.012], [10.206, 1.427, 21.818], [5.136, 3.505, 18.119], [7.272, 0.133, 16.605], [10.207, 8.427, 21.82], [6.502, 1.465, 19.312], [6.278, 8.005, 16.642], [6.216, 8.421, 23.415], [8.575, 4.765, 19.188], [7.362, 3.174, 23.833], [0.958, 8.424, 23.407], [6.433, 9.144, 19.197], [3.547, 10.176, 22.319], [4.918, 10.176, 23.791], [7.792, 3.834, 17.562], [2.104, 10.174, 23.84], [2.144, 0.278, 17.596], [10.385, 4.512, 18.43], [10.282, 1.463, 19.736], [0.505, 7.063, 16.519], [10.165, 6.674, 23.774], [4.918, 6.675, 23.796], [1.262, 1.986, 18.522], [2.835, 8.434, 19.512], [1.145, 7.208, 19.221], [0.078, 2.554, 16.756], [8.51, 6.272, 17.24], [1.352, 5.632, 17.697], [8.795, 3.174, 22.3], [4.611, 1.488, 19.571], [2.431, 1.426, 22.025], [10.206, 4.922, 21.822], [3.023, 8.826, 17.614], [2.433, 8.427, 22.026], [4.957, 4.928, 21.837], [3.612, 10.219, 20.169], [10.162, 10.179, 23.773], [7.678, 1.423, 22.022], [6.225, 2.514, 15.57], [7.102, 7.551, 18.377], [3.317, 5.62, 17.946], [9.653, 8.692, 13.04], [8.886, 4.59, 12.294], [9.291, 1.44, 18.006], [6.223, 3.776, 16.84], [5.077, 0.008, 14.862], [8.052, 2.306, 12.092], [9.728, 4.189, 13.83], [0.845, 1.477, 11.215], [0.743, 3.838, 13.29], [3.609, 2.283, 14.893], [5.962, 8.01, 13.878], [8.828, 8.7, 18.125], [5.393, 2.096, 12.837], [2.617, 4.248, 14.469], [9.402, 6.912, 15.963], [6.449, 5.717, 19.167], [3.842, 1.106, 17.792], [5.083, 1.669, 14.578], [4.293, 7.133, 16.165], [2.755, 6.009, 12.056], [5.733, 5.173, 16.13]]}, "structure_after_r2SCAN": {"cell_angstrom": [10.5, 10.5, 29.0], "elements": "O O O O O Si Si O O O O O O O Si O O Si O O O Si Si Si Si O O Si O O O Si O Si O O O O O O O Si O O O Si O Si O O Si Si O O Si O Si O O Si Si O O O Si O Si O O Si O Si Hf Hf Hf Hf Hf O O O O Hf O O Hf O Hf Hf Hf O O O O Hf O Hf O O O O O O O O O O O O O O O Hf Hf O Hf O Hf O O O Hf O Hf O O O O Hf O Hf O Hf Hf Hf O O O O O O O O O Hf O Ca O O V O O V Ca O O O O O Ca V O O V Ca O O", "tags": "1110111100111110000111101000101100000110110110000100000100101100011000012121212121222121221112221112222122112112122122121111221111112122122122111111111111111111111111", "positions_angstrom": [[5.029, 9.264, 11.57], [2.793, 8.796, 12.862], [2.07, 4.533, 9.94], [6.349, 4.383, 5.638], [6.849, 9.031, 9.073], [2.26, 7.219, 13.107], [3.179, 4.902, 11.075], [2.971, 6.783, 14.475], [3.03, 7.819, 5.99], [0.044, 4.913, 8.368], [0.187, 0.368, 9.573], [7.131, 4.611, 10.884], [7.844, 0.324, 10.755], [5.739, 6.669, 11.806], [3.493, 9.722, 11.769], [4.617, 9.996, 6.158], [5.6, 1.878, 5.644], [1.66, 4.864, 8.425], [2.139, 3.711, 7.392], [0.678, 7.267, 13.027], [7.524, 8.43, 11.669], [8.458, 3.762, 11.194], [2.552, 9.815, 8.839], [7.954, 4.515, 5.902], [6.015, 8.174, 12.329], [3.749, 8.804, 8.339], [10.024, 2.492, 7.324], [2.183, 3.877, 5.771], [4.68, 2.226, 10.182], [4.959, 3.397, 7.717], [8.849, 8.676, 14.976], [6.008, 5.712, 10.534], [3.728, 3.622, 5.342], [8.817, 10.15, 6.038], [9.662, 0.844, 5.306], [1.021, 2.878, 5.176], [1.15, 9.013, 8.337], [7.628, 10.673, 13.406], [4.574, 5.026, 10.272], [2.187, 6.271, 7.829], [6.465, 6.478, 9.201], [4.238, 2.207, 11.74], [5.723, 0.973, 8.117], [9.302, 8.67, 9.886], [2.568, 9.65, 10.446], [6.803, 7.678, 8.189], [1.872, 5.429, 5.363], [10.202, 9.527, 8.821], [5.679, 7.827, 7.02], [9.383, 5.998, 14.711], [5.149, 3.364, 6.09], [10.038, 2.383, 5.696], [9.385, 9.998, 7.539], [8.171, 4.303, 7.518], [5.798, 0.552, 6.535], [3.12, 0.921, 8.51], [9.48, 3.697, 8.266], [8.848, 3.365, 5.156], [9.962, 0.523, 12.356], [4.233, 8.568, 6.825], [7.837, 9.293, 10.31], [9.16, 3.256, 9.798], [7.244, 10.468, 6.155], [8.555, 5.945, 5.386], [9.135, 7.288, 6.105], [3.256, 3.502, 11.952], [4.516, 1.932, 8.603], [8.223, 7.359, 7.464], [0.26, 7.228, 6.282], [1.817, 6.752, 6.318], [8.934, 8.699, 5.303], [8.4, 0.905, 12.211], [0.968, 2.153, 23.257], [4.59, 5.707, 19.387], [3.563, 3.903, 22.172], [10.115, 9.103, 19.519], [8.811, 7.403, 22.148], [3.802, 3.946, 20.056], [2.446, 5.652, 21.876], [3.766, 7.446, 20.054], [7.691, 5.654, 21.864], [7.698, 0.772, 18.284], [4.934, 3.907, 23.645], [7.376, 10.897, 23.682], [6.228, 2.151, 23.268], [9.101, 11.008, 19.997], [3.564, 7.405, 22.169], [6.988, 9.752, 15.112], [8.809, 10.903, 22.148], [2.12, 3.9, 23.693], [8.963, 3.757, 20.032], [8.82, 7.424, 19.867], [9.764, 3.398, 14.73], [6.228, 5.653, 23.265], [10.178, 3.902, 23.624], [0.972, 5.65, 23.258], [3.333, 0.858, 12.046], [1.113, 10.505, 19.154], [1.418, 4.648, 16.396], [4.973, 2.159, 21.686], [4.973, 9.153, 21.685], [7.377, 7.403, 23.679], [2.119, 7.403, 23.685], [1.185, 1.513, 16.023], [7.692, 9.152, 21.861], [10.22, 2.156, 21.667], [5.164, 4.155, 17.991], [7.41, 0.648, 16.37], [10.221, 9.157, 21.669], [6.562, 2.148, 19.081], [6.355, 8.458, 16.586], [6.23, 9.15, 23.263], [8.57, 5.443, 19.017], [7.376, 3.904, 23.681], [0.972, 9.154, 23.256], [6.454, 9.851, 19.013], [3.561, 10.906, 22.168], [4.932, 10.906, 23.64], [7.765, 4.538, 17.332], [2.118, 10.903, 23.689], [2.257, 0.903, 17.552], [10.414, 5.209, 18.41], [10.259, 2.19, 19.608], [0.587, 7.51, 16.297], [10.179, 7.404, 23.623], [4.932, 7.404, 23.645], [1.299, 2.595, 18.424], [2.865, 9.123, 19.409], [1.177, 7.872, 19.082], [0.194, 3.057, 16.607], [8.59, 6.9, 17.202], [1.397, 6.259, 17.664], [8.809, 3.904, 22.149], [4.681, 2.199, 19.423], [2.445, 2.155, 21.874], [10.22, 5.651, 21.671], [3.101, 9.469, 17.514], [2.447, 9.156, 21.875], [4.971, 5.658, 21.686], [3.625, 10.955, 19.988], [10.176, 10.909, 23.622], [7.692, 2.152, 21.87], [6.102, 2.93, 15.563], [7.182, 8.213, 18.357], [3.388, 6.252, 17.782], [9.712, 8.784, 12.813], [9.528, 4.616, 12.079], [9.315, 2.137, 17.837], [6.192, 4.333, 16.664], [5.114, 0.243, 14.888], [8.124, 2.488, 12.098], [10.198, 4.697, 13.743], [1.002, 1.441, 11.125], [1.313, 4.582, 13.626], [3.574, 2.424, 14.7], [5.954, 8.297, 13.9], [8.882, 9.377, 18.006], [5.443, 2.21, 12.796], [3.21, 4.669, 15.085], [9.461, 7.316, 15.822], [6.476, 6.361, 19.043], [3.922, 1.823, 17.632], [5.099, 1.898, 14.558], [4.338, 7.814, 15.921], [2.85, 6.232, 11.888], [5.467, 5.567, 15.798]]}, "run_times": ["melt and quench of 2 cells with the learned potential PET-MAD, 64 runs (166 atoms): 2,355 to 5,177 s each on 4 vCPUs (AMD EPYC, Intel Xeon).", "r²SCAN relaxation, 128 runs (166 atoms): 123 to 894 s each on 16 vCPUs (AMD EPYC, Intel Xeon).", "HSE06 single point, 4 runs (166 atoms): 862 to 1,132 s each on 16 vCPUs (Intel Xeon)."]}